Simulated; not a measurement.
{"formula": "La2Ni2I", "space_group": "P-6m2", "property": "orbital make-up of the electronic states", "method": {"name": "r²SCAN+rVV10, with Löwdin's projections of the states", "program": "our DFT code", "known_error": "In our tests on 61 crystals, our DFT code and VASP agreed within 0.05 eV on a centre and 1 point on a share nine times in ten, but another choice of orbitals often changes a share by 10 to 60% of itself, and typically moves a centre by 0.1 eV, or by 0.3 for an early metal's d and 0.7 for a metal's p."}, "notes": ["Our DFT code projects the states on free atoms' orbitals, made orthogonal by Löwdin's method, and our own script averages over energy, so counts and shares are approximate.", "A shell's centre is the mean energy of the middle 80% of its filled states, over all its element's atoms, and its marks are the means around their 10% and 90% points. Its count includes its share of the bonds, so a formally empty shell has one too.", "Energies are from the Fermi level, and states are counted down to −12 eV, or −17 for La 5d and I 5p. A shell may have gaps between its marks, so its centre is a mean and needn't be a level. Weight in a distant band can pull a mark far out, and the centre too.", "Densities of states are of both spins, and are converged to about 5%, except beside narrow peaks and in dips. Those at the Fermi level are averaged over about 0.1 eV, so beside a steep edge they take in its tail.", "The rest of the states lies in shells that aren't named, such as most elements' outer s, or in no orbital, as between the atoms. Most metals' empty p shells aren't projected on, so their neighbours' counts and shares take in part of that weight.", "The d shell of La is wide enough to take in part of the neighbours' states, so its weight in the filled states and at the Fermi level can be too high.", "The f shell of La is empty in the free atom, so its count is mixed in from other states, and its weight in the filled states and at the Fermi level depends much on the projection.", "These states are calculated without spin–orbit coupling, which would split I 5p."], "values": {"filled_shells": {"La 5d": {"electrons_per_atom": 2.3, "centre_eV": -2.34, "lower_mark_eV": -5.2, "upper_mark_eV": -0.2}, "La 4f": {"electrons_per_atom": 0.2, "centre_eV": -2.06, "lower_mark_eV": -4.1, "upper_mark_eV": -0.3}, "Ni 3d": {"electrons_per_atom": 8.8, "centre_eV": -2.0, "lower_mark_eV": -2.9, "upper_mark_eV": -0.8}, "I 5p": {"electrons_per_atom": 5.2, "centre_eV": -4.98, "lower_mark_eV": -5.9, "upper_mark_eV": -3.7}}, "states_at_the_fermi_level_per_eV_per_atom": 0.87, "mean_states_per_eV_per_atom_in_ranges_from_the_fermi_level": {"−1.5 to 0 eV": 0.91, "−0.3 to 0 eV": 1.24, "0 to 0.3 eV": 0.81, "0 to 1.5 eV": 0.96}, "shares_at_the_fermi_level_percent": {"La 5d": 43, "Ni 3d": 37, "La 4f": 3, "I 5p": 1, "the rest": 15}, "states_at_the_fermi_level_per_eV_per_atom_of_its_element": {"La 5d": 0.94, "La 4f": 0.073, "Ni 3d": 0.8, "I 5p": 0.049}}, "structure": {"cell": {"a": 4.097, "c": 8.808}, "sites": [["La", "2g", 0, 0, 0.209], ["Ni", "1c", "1/3", "2/3", 0], ["Ni", "1e", "2/3", "1/3", 0], ["I", "1d", "1/3", "2/3", 0.5]], "relaxed_in": "r²SCAN+rVV10", "starting_structure": "a calculated one from the Materials Project"}, "ground_state": {"method": "r²SCAN+rVV10", "program": "our DFT code", "energy_above_hull_meV_per_atom": 0, "magnetic_order": "none"}, "notes_on_the_results": {"notes": ["Within 1.5 eV of the Fermi level the density of states, per eV and atom and averaged over about 0.1 eV, is highest (1.96) at −1.10 eV. It stays above half of that from −1.28 to −0.93 eV. Within 1.5 eV of the Fermi level it is lowest (0.14) at −0.70 eV."]}, "run_times": {"this_property": ["Our DFT code, r²SCAN+rVV10 single point with density of states (5 atoms, 400 k-points, 2,888-point k-mesh for the density of states): 1.9 min on 4 vCPUs (Intel Xeon)."]}}